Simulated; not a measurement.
{"series": "ZrO2 with 2 X on cation sites and 2 Ta on cation sites, in a cell of 32 formula units, as a (001) film at -2% strain", "what_changes": "the element X", "about": "These values are gathered from the members' own records, and the series may have further members that aren't given here. A pair of members is compared in the methods that have both. The methods disagree on it if two put it in opposite orders, each by more than any stated margin, and it's otherwise too close to tell if one is within that margin. Signs are counted likewise. A percentage is null where the mean size is within the margin. Agreement between methods doesn't show that they're right.", "quantities": [{"quantity": "the monoclinic (P2₁/c) phase's energy over that of the polar phase in the film's named orientation, in meV per formula unit", "methods_and_checks": ["DFT, from structures that the learned potential PET-MAD proposed. Each semilocal functional has its own relaxations, and any other method is a single point on those of r²SCAN+rVV10. A film is a bulk cell, strained from its own composition's stress-free polar phase. This phase takes its lowest orientation on that plane in r²SCAN+rVV10, while the polar one that it's set against isn't turned. The other methods mostly keep that orientation, which needn't be their lowest. The nearest checks against measurements follow, for r²SCAN+rVV10. The tetragonal phase's energy over the monoclinic's at 0 K, against the heats of that change in hot HfO2 and ZrO2: 28% too high on 2 values (mark 30%); the change is 98% off. This missed our marks. Whether the dopants with which one lab found a high remanent polarisation (Y, La, Sr, Ba, Nd, Sm and Er) favour polar over monoclinic HfO2, at 6.25%, more than those with a low one (Al, Ga, In, Mg, Co and Ni): 42 of 42 pairs go the right way. This met our marks. The order within either group wasn't tested. Which way HfO2's phases move with more Y, Sr, Ba, Mg or Ce, against experiment: 5 of 6 go the right way. This met our marks. The wrong one is Mg's."], "members": [{"member": "Y", "r²SCAN+rVV10": -20.1, "r²SCAN": -35.2, "PBEsol": -36.2, "LDA": -22.3, "HSE06": -42.7}, {"member": "La", "r²SCAN+rVV10": -6.4, "r²SCAN": -23.2, "PBEsol": -22.3, "LDA": -6.4, "HSE06": -27.8}, {"member": "Al", "r²SCAN+rVV10": -29.8, "r²SCAN": -42.4, "PBEsol": -45.8, "LDA": -34.9, "HSE06": -51.7}], "agreement": {"margin": 2.0, "all methods": {"on_each_member's_sign": {"agree": 3, "disagree": 0}, "on_each_pair's_order": {"agree": 3, "disagree": 0}}, "r²SCAN against r²SCAN+rVV10": {"on_each_member's_sign": {"agree": 3, "disagree": 0}, "on_each_pair's_order": {"agree": 3, "disagree": 0}, "mean_difference": -14.8, "mean_absolute_difference_as_percent_of_the_mean_size": 79.0, "mean_absolute_difference_in_changes_between_members_as_percent_of_their_mean_size": 17.9}, "PBEsol against r²SCAN+rVV10": {"on_each_member's_sign": {"agree": 3, "disagree": 0}, "on_each_pair's_order": {"agree": 3, "disagree": 0}, "mean_difference": -16.0, "mean_absolute_difference_as_percent_of_the_mean_size": 85.3, "mean_absolute_difference_in_changes_between_members_as_percent_of_their_mean_size": 0.9}, "LDA against r²SCAN+rVV10": {"on_each_member's_sign": {"agree": 3, "disagree": 0}, "on_each_pair's_order": {"agree": 3, "disagree": 0}, "mean_difference": -2.43, "mean_absolute_difference_as_percent_of_the_mean_size": 13.0, "mean_absolute_difference_in_changes_between_members_as_percent_of_their_mean_size": 21.8}, "HSE06 against r²SCAN+rVV10": {"on_each_member's_sign": {"agree": 3, "disagree": 0}, "on_each_pair's_order": {"agree": 3, "disagree": 0}, "mean_difference": -22.0, "mean_absolute_difference_as_percent_of_the_mean_size": 117.1, "mean_absolute_difference_in_changes_between_members_as_percent_of_their_mean_size": 5.1}}}, {"quantity": "the tetragonal (P4₂/nmc) phase's energy over that of the polar phase in the film's named orientation, in meV per formula unit", "methods_and_checks": ["DFT, from structures that the learned potential PET-MAD proposed. Each semilocal functional has its own relaxations, and any other method is a single point on those of r²SCAN+rVV10. A film is a bulk cell, strained from its own composition's stress-free polar phase. This phase takes its lowest orientation on that plane in r²SCAN+rVV10, while the polar one that it's set against isn't turned. The other methods mostly keep that orientation, which needn't be their lowest. The nearest checks against measurements follow, for r²SCAN+rVV10. The tetragonal phase's energy over the monoclinic's at 0 K, against the heats of that change in hot HfO2 and ZrO2: 28% too high on 2 values (mark 30%); the change is 98% off. This missed our marks. Whether the dopants with which one lab found a high remanent polarisation (Y, La, Sr, Ba, Nd, Sm and Er) favour polar over monoclinic HfO2, at 6.25%, more than those with a low one (Al, Ga, In, Mg, Co and Ni): 42 of 42 pairs go the right way. This met our marks. The order within either group wasn't tested. Which way HfO2's phases move with more Y, Sr, Ba, Mg or Ce, against experiment: 5 of 6 go the right way. This met our marks. The wrong one is Mg's."], "members": [{"member": "Y", "r²SCAN+rVV10": 5.0, "r²SCAN": 9.2, "PBEsol": 5.2, "LDA": -13.5, "HSE06": 11.1}, {"member": "La", "r²SCAN+rVV10": -7.0, "r²SCAN": -2.5, "PBEsol": -7.1, "LDA": -23.7, "HSE06": -1.0}, {"member": "Al", "r²SCAN+rVV10": 4.7, "r²SCAN": 5.8, "PBEsol": 6.7, "LDA": -7.2, "HSE06": 4.7}], "agreement": {"margin": 2.0, "all methods": {"on_each_member's_sign": {"agree": 0, "disagree": 2, "too_close_to_tell": 1}, "on_each_pair's_order": {"agree": 2, "disagree": 1}}, "r²SCAN against r²SCAN+rVV10": {"on_each_member's_sign": {"agree": 3, "disagree": 0}, "on_each_pair's_order": {"agree": 2, "disagree": 0, "too_close_to_tell": 1}, "mean_difference": 3.27, "mean_absolute_difference_as_percent_of_the_mean_size": 58.7, "mean_absolute_difference_in_changes_between_members_as_percent_of_their_mean_size": 28.3}, "PBEsol against r²SCAN+rVV10": {"on_each_member's_sign": {"agree": 3, "disagree": 0}, "on_each_pair's_order": {"agree": 2, "disagree": 0, "too_close_to_tell": 1}, "mean_difference": 0.7, "mean_absolute_difference_as_percent_of_the_mean_size": 13.8, "mean_absolute_difference_in_changes_between_members_as_percent_of_their_mean_size": 17.5}, "LDA against r²SCAN+rVV10": {"on_each_member's_sign": {"agree": 1, "disagree": 2}, "on_each_pair's_order": {"agree": 2, "disagree": 0, "too_close_to_tell": 1}, "mean_difference": -15.7, "mean_absolute_difference_as_percent_of_the_mean_size": 282.0, "mean_absolute_difference_in_changes_between_members_as_percent_of_their_mean_size": 55.0}, "HSE06 against r²SCAN+rVV10": {"on_each_member's_sign": {"agree": 2, "disagree": 0, "too_close_to_tell": 1}, "on_each_pair's_order": {"agree": 2, "disagree": 0, "too_close_to_tell": 1}, "mean_difference": 4.03, "mean_absolute_difference_as_percent_of_the_mean_size": 72.5, "mean_absolute_difference_in_changes_between_members_as_percent_of_their_mean_size": 50.8}}}, {"quantity": "the best-oriented polar phase's energy over that of the polar phase in the film's named orientation, in meV per formula unit", "methods_and_checks": ["DFT, from structures that the learned potential PET-MAD proposed. Each semilocal functional has its own relaxations, and any other method is a single point on those of r²SCAN+rVV10. A film is a bulk cell, strained from its own composition's stress-free polar phase. This phase takes its lowest orientation on that plane in r²SCAN+rVV10, while the polar one that it's set against isn't turned. The other methods mostly keep that orientation, which needn't be their lowest. The nearest checks against measurements follow, for r²SCAN+rVV10. The tetragonal phase's energy over the monoclinic's at 0 K, against the heats of that change in hot HfO2 and ZrO2: 28% too high on 2 values (mark 30%); the change is 98% off. This missed our marks. Whether the dopants with which one lab found a high remanent polarisation (Y, La, Sr, Ba, Nd, Sm and Er) favour polar over monoclinic HfO2, at 6.25%, more than those with a low one (Al, Ga, In, Mg, Co and Ni): 42 of 42 pairs go the right way. This met our marks. The order within either group wasn't tested. Which way HfO2's phases move with more Y, Sr, Ba, Mg or Ce, against experiment: 5 of 6 go the right way. This met our marks. The wrong one is Mg's."], "members": [{"member": "Y", "r²SCAN+rVV10": -23.0, "r²SCAN": -21.5, "PBEsol": -21.9, "LDA": -24.0, "HSE06": -20.5}, {"member": "La", "r²SCAN+rVV10": -22.2, "r²SCAN": -20.4, "PBEsol": -21.2, "LDA": -23.2, "HSE06": -20.2}, {"member": "Al", "r²SCAN+rVV10": -12.9, "r²SCAN": -9.4, "PBEsol": -13.7, "LDA": -17.5, "HSE06": -12.5}], "agreement": {"margin": 2.0, "all methods": {"on_each_member's_sign": {"agree": 3, "disagree": 0}, "on_each_pair's_order": {"agree": 2, "disagree": 0, "too_close_to_tell": 1}}, "r²SCAN against r²SCAN+rVV10": {"on_each_member's_sign": {"agree": 3, "disagree": 0}, "on_each_pair's_order": {"agree": 2, "disagree": 0, "too_close_to_tell": 1}, "mean_difference": 2.27, "mean_absolute_difference_as_percent_of_the_mean_size": 11.7, "mean_absolute_difference_in_changes_between_members_as_percent_of_their_mean_size": 19.8}, "PBEsol against r²SCAN+rVV10": {"on_each_member's_sign": {"agree": 3, "disagree": 0}, "on_each_pair's_order": {"agree": 2, "disagree": 0, "too_close_to_tell": 1}, "mean_difference": 0.433, "mean_absolute_difference_as_percent_of_the_mean_size": 5.0, "mean_absolute_difference_in_changes_between_members_as_percent_of_their_mean_size": 18.8}, "LDA against r²SCAN+rVV10": {"on_each_member's_sign": {"agree": 3, "disagree": 0}, "on_each_pair's_order": {"agree": 2, "disagree": 0, "too_close_to_tell": 1}, "mean_difference": -2.2, "mean_absolute_difference_as_percent_of_the_mean_size": 11.4, "mean_absolute_difference_in_changes_between_members_as_percent_of_their_mean_size": 35.6}, "HSE06 against r²SCAN+rVV10": {"on_each_member's_sign": {"agree": 3, "disagree": 0}, "on_each_pair's_order": {"agree": 2, "disagree": 0, "too_close_to_tell": 1}, "mean_difference": 1.63, "mean_absolute_difference_as_percent_of_the_mean_size": 8.4, "mean_absolute_difference_in_changes_between_members_as_percent_of_their_mean_size": 20.8}}}, {"quantity": "the polar phase's gap, in eV", "methods_and_checks": ["DFT, from structures that the learned potential PET-MAD proposed. Each semilocal functional has its own relaxations, and any other method is a single point on those of r²SCAN+rVV10. A film is a bulk cell, strained from its own composition's stress-free polar phase. The gap counts a defect's level. The nearest checks against measurements follow. The HSE06 gap, against a film of Hf0.5Zr0.5O2: 6% too high on 1 value (mark 10%). This met our marks."], "members": [{"member": "Y", "r²SCAN+rVV10": 4.16, "r²SCAN": 4.16, "PBEsol": 3.64, "LDA": 3.64, "HSE06": 5.28}, {"member": "La", "r²SCAN+rVV10": 4.09, "r²SCAN": 4.09, "PBEsol": 3.57, "LDA": 3.57, "HSE06": 5.21}, {"member": "Al", "r²SCAN+rVV10": 4.12, "r²SCAN": 4.14, "PBEsol": 3.62, "LDA": 3.6, "HSE06": 5.25}], "agreement": {"margin": 0.03, "all methods": {"on_each_member's_sign": {"agree": 3, "disagree": 0}, "on_each_pair's_order": {"agree": 1, "disagree": 0, "too_close_to_tell": 2}}, "r²SCAN against r²SCAN+rVV10": {"on_each_member's_sign": {"agree": 3, "disagree": 0}, "on_each_pair's_order": {"agree": 1, "disagree": 0, "too_close_to_tell": 2}, "mean_difference": 0.00667, "mean_absolute_difference_as_percent_of_the_mean_size": 0.2, "mean_absolute_difference_in_changes_between_members_as_percent_of_their_mean_size": 28.6}, "PBEsol against r²SCAN+rVV10": {"on_each_member's_sign": {"agree": 3, "disagree": 0}, "on_each_pair's_order": {"agree": 1, "disagree": 0, "too_close_to_tell": 2}, "mean_difference": -0.513, "mean_absolute_difference_as_percent_of_the_mean_size": 12.4, "mean_absolute_difference_in_changes_between_members_as_percent_of_their_mean_size": 28.6}, "LDA against r²SCAN+rVV10": {"on_each_member's_sign": {"agree": 3, "disagree": 0}, "on_each_pair's_order": {"agree": 2, "disagree": 0, "too_close_to_tell": 1}, "mean_difference": -0.52, "mean_absolute_difference_as_percent_of_the_mean_size": 12.6, "mean_absolute_difference_in_changes_between_members_as_percent_of_their_mean_size": 0.0}, "HSE06 against r²SCAN+rVV10": {"on_each_member's_sign": {"agree": 3, "disagree": 0}, "on_each_pair's_order": {"agree": 1, "disagree": 0, "too_close_to_tell": 2}, "mean_difference": 1.12, "mean_absolute_difference_as_percent_of_the_mean_size": 27.2, "mean_absolute_difference_in_changes_between_members_as_percent_of_their_mean_size": 14.3}}}, {"quantity": "the barrier to uniform reversal by the tetragonal structure, in meV per formula unit", "methods_and_checks": ["DFT, from structures that the learned potential PET-MAD proposed. Each semilocal functional has its own relaxations, and any other method is a single point on those of r²SCAN+rVV10. A film is a bulk cell, strained from its own composition's stress-free polar phase. A barrier is its top over the starting state, so it leaves out the larger climb from any lower structure on the way. Barriers have no measured values. The nearest checks against measurements follow, for r²SCAN+rVV10. The steepest slope of a uniform reversal's energy against its polarisation, on the route where it's least, against the coercive fields along c of (111) HfO2 films with Ce, Y or Zr: 7.7 times as large on 5 values (mark 50%). This missed our marks. Films switch by nuclei and moving walls."], "members": [{"member": "Y", "r²SCAN+rVV10": 41.8, "r²SCAN": 41.4, "PBEsol": 36.3, "LDA": 31.4, "HSE06": 38.6}, {"member": "La", "r²SCAN+rVV10": 29.5, "r²SCAN": 29.0, "PBEsol": 26.3, "LDA": 20.9, "HSE06": 27.1}, {"member": "Al", "r²SCAN+rVV10": 40.6, "r²SCAN": 38.0, "PBEsol": 38.5, "LDA": 35.2, "HSE06": 36.5}], "agreement": {"margin": 2.0, "all methods": {"on_each_member's_sign": {"agree": 3, "disagree": 0}, "on_each_pair's_order": {"agree": 2, "disagree": 1}}, "r²SCAN against r²SCAN+rVV10": {"on_each_member's_sign": {"agree": 3, "disagree": 0}, "on_each_pair's_order": {"agree": 2, "disagree": 0, "too_close_to_tell": 1}, "mean_difference": -1.17, "mean_absolute_difference_as_percent_of_the_mean_size": 3.1, "mean_absolute_difference_in_changes_between_members_as_percent_of_their_mean_size": 17.9}, "PBEsol against r²SCAN+rVV10": {"on_each_member's_sign": {"agree": 3, "disagree": 0}, "on_each_pair's_order": {"agree": 2, "disagree": 0, "too_close_to_tell": 1}, "mean_difference": -3.6, "mean_absolute_difference_as_percent_of_the_mean_size": 9.7, "mean_absolute_difference_in_changes_between_members_as_percent_of_their_mean_size": 27.6}, "LDA against r²SCAN+rVV10": {"on_each_member's_sign": {"agree": 3, "disagree": 0}, "on_each_pair's_order": {"agree": 2, "disagree": 0, "too_close_to_tell": 1}, "mean_difference": -8.13, "mean_absolute_difference_as_percent_of_the_mean_size": 21.8, "mean_absolute_difference_in_changes_between_members_as_percent_of_their_mean_size": 40.7}, "HSE06 against r²SCAN+rVV10": {"on_each_member's_sign": {"agree": 3, "disagree": 0}, "on_each_pair's_order": {"agree": 2, "disagree": 0, "too_close_to_tell": 1}, "mean_difference": -3.23, "mean_absolute_difference_as_percent_of_the_mean_size": 8.7, "mean_absolute_difference_in_changes_between_members_as_percent_of_their_mean_size": 13.8}}}, {"quantity": "the barrier to uniform reversal across the cation planes, in meV per formula unit", "methods_and_checks": ["DFT, from structures that the learned potential PET-MAD proposed. Each semilocal functional has its own relaxations, and any other method is a single point on those of r²SCAN+rVV10. A film is a bulk cell, strained from its own composition's stress-free polar phase. A barrier is its top over the starting state, so it leaves out the larger climb from any lower structure on the way. Barriers have no measured values. The nearest checks against measurements follow, for r²SCAN+rVV10. The steepest slope of a uniform reversal's energy against its polarisation, on the route where it's least, against the coercive fields along c of (111) HfO2 films with Ce, Y or Zr: 7.7 times as large on 5 values (mark 50%). This missed our marks. Films switch by nuclei and moving walls."], "members": [{"member": "Y", "r²SCAN+rVV10": 116.1, "r²SCAN": 124.8, "PBEsol": 119.9, "LDA": 121.3, "HSE06": 144.0}, {"member": "La", "r²SCAN+rVV10": 104.3, "r²SCAN": 113.0, "PBEsol": 108.1, "LDA": 110.1, "HSE06": 131.9}, {"member": "Al", "r²SCAN+rVV10": 108.8, "r²SCAN": 119.9, "PBEsol": 111.7, "LDA": 109.8, "HSE06": 138.1}], "agreement": {"margin": 2.0, "all methods": {"on_each_member's_sign": {"agree": 3, "disagree": 0}, "on_each_pair's_order": {"agree": 2, "disagree": 0, "too_close_to_tell": 1}}, "r²SCAN against r²SCAN+rVV10": {"on_each_member's_sign": {"agree": 3, "disagree": 0}, "on_each_pair's_order": {"agree": 3, "disagree": 0}, "mean_difference": 9.5, "mean_absolute_difference_as_percent_of_the_mean_size": 8.7, "mean_absolute_difference_in_changes_between_members_as_percent_of_their_mean_size": 20.3}, "PBEsol against r²SCAN+rVV10": {"on_each_member's_sign": {"agree": 3, "disagree": 0}, "on_each_pair's_order": {"agree": 3, "disagree": 0}, "mean_difference": 3.5, "mean_absolute_difference_as_percent_of_the_mean_size": 3.2, "mean_absolute_difference_in_changes_between_members_as_percent_of_their_mean_size": 7.6}, "LDA against r²SCAN+rVV10": {"on_each_member's_sign": {"agree": 3, "disagree": 0}, "on_each_pair's_order": {"agree": 2, "disagree": 0, "too_close_to_tell": 1}, "mean_difference": 4.0, "mean_absolute_difference_as_percent_of_the_mean_size": 3.6, "mean_absolute_difference_in_changes_between_members_as_percent_of_their_mean_size": 40.7}, "HSE06 against r²SCAN+rVV10": {"on_each_member's_sign": {"agree": 3, "disagree": 0}, "on_each_pair's_order": {"agree": 3, "disagree": 0}, "mean_difference": 28.3, "mean_absolute_difference_as_percent_of_the_mean_size": 25.8, "mean_absolute_difference_in_changes_between_members_as_percent_of_their_mean_size": 14.4}}}, {"quantity": "the barrier on the lowest free path found, in meV per formula unit", "methods_and_checks": ["DFT, from structures that the learned potential PET-MAD proposed. Each semilocal functional has its own relaxations, and any other method is a single point on those of r²SCAN+rVV10. A film is a bulk cell, strained from its own composition's stress-free polar phase. A barrier is its top over the starting state, so it leaves out the larger climb from any lower structure on the way. On a free path the rows of atoms needn't reverse in step, so its barrier depends on the cell's size. The main method is r²SCAN+rVV10. The other methods have only the saddle that is highest in the main one. Barriers have no measured values. The nearest checks against measurements follow, for r²SCAN+rVV10. The steepest slope of a uniform reversal's energy against its polarisation, on the route where it's least, against the coercive fields along c of (111) HfO2 films with Ce, Y or Zr: 7.7 times as large on 5 values (mark 50%). This missed our marks. Films switch by nuclei and moving walls."], "members": [{"member": "Y", "r²SCAN+rVV10": 30.1, "r²SCAN": 31.1, "PBEsol": 29.8, "LDA": 31.6, "HSE06": 35.1}, {"member": "La", "r²SCAN+rVV10": 18.8, "r²SCAN": 18.6, "PBEsol": 15.7, "LDA": 11.3, "HSE06": 17.2}, {"member": "Al", "r²SCAN+rVV10": 26.8, "r²SCAN": 24.8, "PBEsol": 25.8, "LDA": 21.5, "HSE06": 24.3}], "agreement": {"margin": 2.0, "all methods": {"on_each_member's_sign": {"agree": 3, "disagree": 0}, "on_each_pair's_order": {"agree": 3, "disagree": 0}}, "r²SCAN against r²SCAN+rVV10": {"on_each_member's_sign": {"agree": 3, "disagree": 0}, "on_each_pair's_order": {"agree": 3, "disagree": 0}, "mean_difference": -0.4, "mean_absolute_difference_as_percent_of_the_mean_size": 4.2, "mean_absolute_difference_in_changes_between_members_as_percent_of_their_mean_size": 26.5}, "PBEsol against r²SCAN+rVV10": {"on_each_member's_sign": {"agree": 3, "disagree": 0}, "on_each_pair's_order": {"agree": 3, "disagree": 0}, "mean_difference": -1.47, "mean_absolute_difference_as_percent_of_the_mean_size": 5.8, "mean_absolute_difference_in_changes_between_members_as_percent_of_their_mean_size": 24.8}, "LDA against r²SCAN+rVV10": {"on_each_member's_sign": {"agree": 3, "disagree": 0}, "on_each_pair's_order": {"agree": 3, "disagree": 0}, "mean_difference": -3.77, "mean_absolute_difference_as_percent_of_the_mean_size": 18.9, "mean_absolute_difference_in_changes_between_members_as_percent_of_their_mean_size": 79.6}, "HSE06 against r²SCAN+rVV10": {"on_each_member's_sign": {"agree": 3, "disagree": 0}, "on_each_pair's_order": {"agree": 3, "disagree": 0}, "mean_difference": 0.3, "mean_absolute_difference_as_percent_of_the_mean_size": 12.0, "mean_absolute_difference_in_changes_between_members_as_percent_of_their_mean_size": 66.4}}}, {"quantity": "the polarisation that reverses by the tetragonal structure, in μC/cm²", "methods_and_checks": ["DFT, from structures that the learned potential PET-MAD proposed. Each semilocal functional has its own relaxations, and any other method is a single point on those of r²SCAN+rVV10. A film is a bulk cell, strained from its own composition's stress-free polar phase. The nearest checks against measurements follow, for r²SCAN+rVV10. The polarisation by the tetragonal route, against spontaneous ones inferred from Y-doped HfO2 films: 12% off on 3 values (mark 20%). This met our marks. That polarisation, against √3 times the remanent one of (111) HfO2 films with Ce, Y or Zr: 2.1 times as large on 5 values (mark 20%); the changes are 46% off; 2 of 2 go the right way. This missed our marks. A remanent value counts only the part of a film that is polar and switches."], "members": [{"member": "Y", "r²SCAN+rVV10": 59.6, "r²SCAN": 57.9, "PBEsol": 59.9, "LDA": 60.8}, {"member": "La", "r²SCAN+rVV10": 57.2, "r²SCAN": 55.5, "PBEsol": 57.1, "LDA": 57.7}, {"member": "Al", "r²SCAN+rVV10": 56.5, "r²SCAN": 54.3, "PBEsol": 56.7, "LDA": 58.2}], "agreement": {"margin": 0.3, "all methods": {"on_each_member's_sign": {"agree": 3, "disagree": 0}, "on_each_pair's_order": {"agree": 2, "disagree": 1}}, "r²SCAN against r²SCAN+rVV10": {"on_each_member's_sign": {"agree": 3, "disagree": 0}, "on_each_pair's_order": {"agree": 3, "disagree": 0}, "mean_difference": -1.87, "mean_absolute_difference_as_percent_of_the_mean_size": 3.2, "mean_absolute_difference_in_changes_between_members_as_percent_of_their_mean_size": 16.1}, "PBEsol against r²SCAN+rVV10": {"on_each_member's_sign": {"agree": 3, "disagree": 0}, "on_each_pair's_order": {"agree": 3, "disagree": 0}, "mean_difference": 0.133, "mean_absolute_difference_as_percent_of_the_mean_size": 0.3, "mean_absolute_difference_in_changes_between_members_as_percent_of_their_mean_size": 12.9}, "LDA against r²SCAN+rVV10": {"on_each_member's_sign": {"agree": 3, "disagree": 0}, "on_each_pair's_order": {"agree": 2, "disagree": 1}, "mean_difference": 1.13, "mean_absolute_difference_as_percent_of_the_mean_size": 2.0, "mean_absolute_difference_in_changes_between_members_as_percent_of_their_mean_size": 38.7}}}, {"quantity": "the polarisation that reverses across the cation planes, in μC/cm²", "methods_and_checks": ["DFT, from structures that the learned potential PET-MAD proposed. Each semilocal functional has its own relaxations, and any other method is a single point on those of r²SCAN+rVV10. A film is a bulk cell, strained from its own composition's stress-free polar phase. The nearest checks against measurements follow, for r²SCAN+rVV10. The polarisation by the tetragonal route, against spontaneous ones inferred from Y-doped HfO2 films: 12% off on 3 values (mark 20%). This met our marks. That polarisation, against √3 times the remanent one of (111) HfO2 films with Ce, Y or Zr: 2.1 times as large on 5 values (mark 20%); the changes are 46% off; 2 of 2 go the right way. This missed our marks. A remanent value counts only the part of a film that is polar and switches."], "members": [{"member": "Y", "r²SCAN+rVV10": 65.0, "r²SCAN": 66.0, "PBEsol": 65.3, "LDA": 66.3}, {"member": "La", "r²SCAN+rVV10": 66.2, "r²SCAN": 67.2, "PBEsol": 66.9, "LDA": 68.3}, {"member": "Al", "r²SCAN+rVV10": 69.8, "r²SCAN": 71.2, "PBEsol": 70.1, "LDA": 70.7}], "agreement": {"margin": 0.3, "all methods": {"on_each_member's_sign": {"agree": 3, "disagree": 0}, "on_each_pair's_order": {"agree": 3, "disagree": 0}}, "r²SCAN against r²SCAN+rVV10": {"on_each_member's_sign": {"agree": 3, "disagree": 0}, "on_each_pair's_order": {"agree": 3, "disagree": 0}, "mean_difference": 1.13, "mean_absolute_difference_as_percent_of_the_mean_size": 1.7, "mean_absolute_difference_in_changes_between_members_as_percent_of_their_mean_size": 8.3}, "PBEsol against r²SCAN+rVV10": {"on_each_member's_sign": {"agree": 3, "disagree": 0}, "on_each_pair's_order": {"agree": 3, "disagree": 0}, "mean_difference": 0.433, "mean_absolute_difference_as_percent_of_the_mean_size": 0.6, "mean_absolute_difference_in_changes_between_members_as_percent_of_their_mean_size": 8.3}, "LDA against r²SCAN+rVV10": {"on_each_member's_sign": {"agree": 3, "disagree": 0}, "on_each_pair's_order": {"agree": 3, "disagree": 0}, "mean_difference": 1.43, "mean_absolute_difference_as_percent_of_the_mean_size": 2.1, "mean_absolute_difference_in_changes_between_members_as_percent_of_their_mean_size": 25.0}}}]}